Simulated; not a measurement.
{"formula": "Rb2MoF7", "space_group": "Pmn2_1", "property": "electric field gradients and quadrupole couplings", "method": {"name": "r²SCAN+U (U = 2.7 eV on Mo)", "program": "dft", "known_error": "In our tests on 74 crystals, none a known magnet or with a U, 83 quadrupole couplings lay typically 10% from the measured ones, but small ones can be far off, and in four salts with nearly degenerate d orbitals Fe's Mössbauer splittings were mostly 1.6 to 3 times too large."}, "notes": ["The gradients are for atoms at rest. Vzz is the tensor's principal value of largest size. A coupling is the size of eQVzz/h, for the isotope's tabulated quadrupole moment Q (Stone, IAEA, INDC(NDS)-0833, 2021). A site's number counts its element's sites in the structure's order.", "The gradients are those of the magnetic state, whose order, uneven filling of the orbitals or slight distortion can give a site a gradient or an asymmetry that the structure's symmetry forbids. Where it makes a site's atoms differ, the largest is given. An NQR line leaves out the hyperfine field of that order, which would split it.", "The remaining notes are on the crystal's structure and ground state.", "The gap in r²SCAN+U may be too narrow, but a U on Mo or W can also open a gap in a crystal that is really a metal.", "r²SCAN+U can choose the wrong magnetic order, or give one to a crystal that really has none.", "A U can give moments to a compound with one d electron that really has none, as it does the metal SrVO₃, and VO₂, whose ions really pair.", "With a U, an order of the d orbitals can distort a crystal far more than it really does."], "caution": "The crystal's structure or ground state is in some doubt; see the notes after the results.", "values": {"sites": {"Rb1": {"Vzz_1e21_V_per_m2": -1.2, "asymmetry": 0.41, "Vzz_axis": "at 47° to its shortest bond (to F)", "isotope": "87Rb", "quadrupole_coupling_size_MHz": 3.86, "highest_NQR_line_MHz": 1.98}, "Rb2": {"Vzz_1e21_V_per_m2": -3.36, "asymmetry": 0.21, "Vzz_axis": "along b", "isotope": "87Rb", "quadrupole_coupling_size_MHz": 10.8, "highest_NQR_line_MHz": 5.46}, "Mo": {"Vzz_1e21_V_per_m2": 21.3, "asymmetry": 0.37, "isotope": "95Mo", "quadrupole_coupling_size_MHz": 11.4, "highest_NQR_line_MHz": 3.32}, "F1": {"Vzz_1e21_V_per_m2": 11.5, "asymmetry": 0.07}, "F2": {"Vzz_1e21_V_per_m2": 12.1, "asymmetry": 0.6}, "F3": {"Vzz_1e21_V_per_m2": 11.6, "asymmetry": 0.08}, "F4": {"Vzz_1e21_V_per_m2": 10.8, "asymmetry": 0.52}}}, "structure": {"cell": {"a": 5.988, "b": 10.333, "c": 5.872}, "sites": [["Rb", "2a", 0, 0.0067, 0], ["Rb", "2a", 0, 0.3565, 0.496], ["Mo", "2a", 0, 0.7594, 0.494], ["F", "2a", 0, 0.9502, 0.5013], ["F", "4b", 0.1931, 0.6093, 0.4904], ["F", "4b", 0.2088, 0.8006, 0.7386], ["F", "4b", 0.218, 0.8019, 0.2597]], "relaxed_in": "r²SCAN+U (U = 2.7 eV on Mo)", "starting_structure": "a guess, made by putting other elements into another crystal's structure, and relaxing or resizing it with learned potentials"}, "ground_state": {"method": "r²SCAN+U", "program": "dft", "energy_above_hull_meV_per_atom": 0, "magnetic_order": "ferromagnetic", "kind_of_order_is_decided_in_this_method": false}, "notes_on_the_results": {"notes": ["The remaining notes are on the crystal's structure and ground state.", "The crystal's structure is within 0.1 Å of space group Pmmn.", "The crystal's relaxation began in space group Pmmn with 20 atoms in the primitive cell, and didn't keep that symmetry.", "The magnetic order is undecided, since the lowest states are too close to rank with confidence.", "The electrons with a U may settle in several states, and this is the lowest that a search found in this cell."]}, "run_times": {"this_property": ["r²SCAN+U single point with electric field gradients (20 atoms, 120 k-points, spin-polarised): 50 s on 16 vCPUs (Intel Xeon)."]}}